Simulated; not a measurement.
{"formula": "LaMnSbO6", "space_group": "P312", "property": "piezoelectric response", "method": {"name": "r²SCAN+U (U = 1.7 eV on Mn), from the Berry phases and stresses of strained cells, the Born charges and the vibrations at Γ, at 0 K, with those charges from Berry phases, and with the electronic permittivity in HSE06, in its magnetic order and averaged over that order's domains", "program": "dft", "known_error": "In our tests of r²SCAN on three crystals like wurtzite, d₃₃ was 2 to 20% from the measured one, and a soft crystal's coefficients, or those whose electrons' and atoms' parts largely cancel, can be much further off; none of those tests was on a magnet."}, "notes": ["Perturbation theory here doesn't take r²SCAN with spin, so the electronic permittivity, on which k² and g rest in part, is HSE06's. In our tests HSE06's electronic permittivity was 5% below the measured one in MnO, and 7 to 25% below PBEsol+U's in four oxides.", "The coefficients are the independent ones of one structural domain, in Voigt's notation, with x along a and y in the plane of a and b. e is for a held strain, and d for a free crystal. Both change sign in the inverted crystal.", "The values leave out spin–orbit coupling.", "The remaining notes are on the crystal's structure and ground state.", "In our tests on oxides, the gap in r²SCAN with a U missed measured ones by 0.5 eV on average, and was about as often too wide as too narrow.", "r²SCAN+U can choose the wrong magnetic order, or give one to a crystal that really has none."], "structure": {"cell": {"a": 5.13, "c": 5.225}, "sites": [["La", "1a", 0, 0, 0], ["Mn", "1d", "1/3", "2/3", 0.5], ["Sb", "1f", "2/3", "1/3", 0.5], ["O", "6l", 0.0107, 0.379, 0.2926]], "relaxed_in": "r²SCAN+U (U = 1.7 eV on Mn)", "starting_structure": "a calculated one, made by putting other elements into a structure from the Materials Project or the Crystallography Open Database and relaxing it with the learned potential PET-OMat"}, "values": {"largest_longitudinal_e_C_per_m2": 0.5, "largest_longitudinal_d_pC_per_N": 4.3, "largest_shear_d_pC_per_N": 9.3, "size_of_hydrostatic_d_pC_per_N": 0.0, "largest_longitudinal_g_mV_m_per_N": 28.6, "largest_thickness_coupling_k2_percent": 0.6, "largest_shear_thickness_coupling_k2_percent": 2.7, "largest_clamped_film_e31f_C_per_m2": 0.76, "largest_harvesting_figure_GPa": 3.9, "e_C_per_m2": {"e14": 0.07, "e22": -0.5}, "d_pC_per_N": {"d14": 4.9, "d22": -4.3}, "elastic_constants_GPa": {"C11": 272, "C12": 129, "C13": 99.3, "C33": 189, "C44": 59.8, "C15": 25.4}}, "ground_state": {"method": "r²SCAN+U", "program": "dft", "energy_above_hull_meV_per_atom": 0, "magnetic_order": "antiferromagnetic"}, "notes_on_the_results": {"notes": ["The longitudinal e is largest in size along the lattice's [1 −1 0], at −0.50 C/m². Of that, +0.01 comes from the electrons with the atoms held, and −0.51 from the atoms' shifts, to which the vibration at 466 cm⁻¹ (73% O and 26% Mn, by kinetic energy) gives −0.29.", "A plate's most nearly longitudinal thickness vibration has a coupling k² of up to 0.6%, with the plate's normal along the lattice's [1 −1 0]. Along it, the static permittivity with the cell held is 16.6, and the stiffness against stretching is 272 GPa. A shear thickness vibration's k² is up to 2.7%, with the normal along (x, y, z) = (0.95, 0.00, 0.30). Its motion is along (x, y, z) = (0.00, 1.00, 0.00), with an e of 0.47 C/m² in size and a stiffness at zero field of 55.9 GPa. The static permittivity along that normal is 16.3.", "In a film that its substrate holds in the plane, the transverse coefficient e₃₁,f, which is the charge on its faces for a stretch in the plane, is up to 0.76 C/m² in size, with the film's normal along the lattice's [1 −1 0]. With that normal, e₃₁,f is +0.76 C/m² for a stretch along (x, y, z) = (0.49, 0.85, 0.20), against +0.16 for one across that. Of the +0.76, −0.06 comes from the electrons with the atoms held, and +0.82 from the atoms' shifts, to which the vibration at 466 cm⁻¹ (73% O and 26% Mn, by kinetic energy) gives +0.65. The harvesting figure e₃₁,f²/ε is up to 3.9 GPa, with the normal along the lattice's [1 −1 0], where the film's relative permittivity is 16.7.", "In size, the largest longitudinal d is 4.3 pC/N, along the lattice's [1 −1 0]. The largest voltage coefficient g of a plate with electrodes on its faces, which is d over the free crystal's permittivity, both along its normal, is 28.6 mV m/N, along the lattice's [1 −1 0]. The largest shear coefficient of any cut is 9.3 pC/N in size, with the field along (x, y, z) = (0.97, 0.00, 0.25), and the shear in a plane that contains the field. The crystal isn't polar, so an equal pressure on all sides gives no polarisation.", "For comparison, the crystal was relaxed again and calculated wholly in PBEsol, with a U of 3.9 eV on Mn. Its volume there is 0.7% smaller. Its gap on the k-mesh is then 2.49 eV. That gives a largest longitudinal e of 0.45 C/m² and d of 4.4 pC/N. That relaxation, and any run in PBEsol with phonons or Berry phases, count in this record's times, but not in its values."]}, "run_times": {"this_property": ["r²SCAN+U finite-difference Γ-point phonons with their ground state (18 atoms, 45 k-points, spin-polarised): 4.1 min on 16 vCPUs (AMD EPYC).", "r²SCAN+U single point with Berry-phase polarisation, 37 runs (18 atoms, 5×5×5 k-mesh, spin-polarised): 15 to 38 s each on 16 vCPUs, summing to 18 min.", "HSE06 single point (18 atoms, 12 k-points, spin-polarised): 25 s on 16 vCPUs (AMD EPYC).", "HSE06 DFPT permittivity and Born charges with their ground state (18 atoms, 12 k-points, further k-points of its own for the field's response, spin-polarised): 4.7 min on 16 vCPUs (AMD EPYC).", "PBEsol+U single point, 2 runs (18 atoms, spin-polarised): 30 s (45 k-points) and 99 s (180 k-points) on 4 vCPUs (Intel Xeon).", "PBEsol+U relaxation (18 atoms, 45 k-points, spin-polarised, 6 steps): 14 s on 16 vCPUs (AMD EPYC).", "PBEsol+U single point with band energies (18 atoms, 180 k-points, bands at 80 k-points, spin-polarised): 55 s on 16 vCPUs (Intel Xeon).", "PBEsol+U single point with band energies, 2 runs (18 atoms, 180 k-points, spin-polarised): 60 s (bands at 39 k-points) and 96 s (bands at 42 k-points) on 4 vCPUs (Intel Xeon).", "PBEsol+U DFPT Γ-point phonons, permittivity and Born charges with their ground state (18 atoms, 75 k-points, further k-points of its own for the field's response, spin-polarised): 2.0 min on 16 vCPUs (AMD EPYC).", "PBEsol+U single point with Berry-phase polarisation, 5 runs (18 atoms, 80 k-points, spin-polarised): 28 to 34 s each on 4 vCPUs (AMD EPYC), summing to 2.7 min.", "PBEsol+U single point with Berry-phase polarisation, 4 runs (18 atoms, 80 k-points, spin-polarised): 17 to 19 s each on 16 vCPUs (AMD EPYC), summing to 72 s.", "Together these used 8.8 vCPU-hours."]}}